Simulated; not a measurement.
{"material": "monolayer MoS₂ on Ru(10-10)", "family": "contacts to monolayer semiconductors", "design": {"channel": "MoS2", "contact": "Ru", "face": "(10-10)"}, "system": "monolayer MoS₂ on Ru(10-10)", "channel": "MoS₂", "contact": "Ru", "contact_structure": "hcp", "contact_face": "(10-10)", "method": "One unstrained sheet on a slab of the contact, relaxed in r²SCAN+rVV10 by our DFT code, with 0.1 eV of Gaussian smearing, from a structure that the learned potential PET-MAD had chosen and relaxed. The free sheet's HSE06 band edges, with spin–orbit shifts from r²SCAN in VASP, are placed by the electrostatic potential at the sheet's innermost atoms. The values are the cells' weighted mean.", "check_against_measurements": {"summary": "Against published spectra of 18 monolayers on clean conductors (such as those of Bruix et al.), hole barriers were 0.20 eV off (root mean square, and 0.64 at worst), and the change from one channel to another 0.13 eV off, while three monolayer transistors' electron barriers (Xing et al. and Liu et al.) were 0.16 to 0.63 eV under the calculated ones. The change from one contact to another is much less sure: in those spectra it was 0.23 eV off, no better than predicting no change (0.20), and in devices, mostly of thicker flakes that were calculated as one sheet, it was 0.34 eV off against 0.42, a gain that rests on one laboratory's series, with only 5 of 14 large calculated changes measured at half their size or more. One more measured contact gave no result, as its relaxation didn't settle. A later comparison, with one spectrum each of MoSSe, WSSe, PtTe₂, phosphorene, arsenene and PbI₂ (such as that of Sakano et al.), was worse: their hole barriers were 0.38 eV off (0.73 for phosphorene), and a change of channel 0.41 eV, against 0.73 for predicting none. Beyond those, only the dichalcogenides of Mo and W, PtSe₂, InSe and GaSe were compared. The other properties, the metallic compounds and most of the other contacts weren't.", "properties": {"electron barrier": {"bar": "missed, with an error of 0.23 eV in a change of contact in spectra, against 0.20 for predicting no change, though it met the bar in devices and, over all the spectra, for a change of channel", "least_change_taken_as_resolved": "0.45 eV"}, "hole barrier": {"bar": "missed, with an error of 0.23 eV in a change of contact in spectra, against 0.20 for predicting no change, though it met the bar in devices and, over all the spectra, for a change of channel", "least_change_taken_as_resolved": "0.45 eV"}}, "failed": {"a barrier's change between two contacts, against spectra": "an error in a change of 0.23 eV, against a bar of 0.40 and 0.20 for predicting no change, though it beat that against devices"}}, "limits": "This is an ideal, clean and static contact to an undoped sheet, unlike a metal that is evaporated straight onto one. The free sheet's edges are moved rigidly, which leaves out the contact's screening of the gap and the mixing of their states. Barriers read from transistors can be far lower. Only Fe, Co and Ni have spin, and no charge density wave is looked for. The sheet can shift one thin slab's work function by up to about 0.3 eV.", "caution": "Some of these results are doubtful; see the notes after them.", "definitions": "The electron barrier is the sheet's conduction edge less the Fermi level, and the hole barrier the Fermi level less its valence edge. The spacing is between the two facing planes of atoms. The work of separation parts the two without letting either relax.", "free_sheet": {"lattice_A": [3.172, 3.172], "ionisation_energy_eV": 6.305, "electron_affinity_eV": 4.228}, "values": {"electron_barrier_eV": 0.822, "hole_barrier_eV": 1.256, "work_function_of_slab_underside_eV": 4.826, "vacuum_level_change_on_adding_sheet_eV": 0.155, "rigid_work_of_separation_J_per_m2": 1.881, "spacing_between_outer_planes_A": 2.183}, "cells": [{"contact_thickness": "8 planes", "contact_strains": [0.0189, -0.0054], "area_A2": 69.72, "weight": 0.5, "values": {"electron_barrier_eV": 0.824, "hole_barrier_eV": 1.254, "work_function_of_slab_underside_eV": 4.79, "vacuum_level_change_on_adding_sheet_eV": 0.192, "rigid_work_of_separation_J_per_m2": 1.916, "spacing_between_outer_planes_A": 2.181}, "largest_force_eV_per_A": 0.015, "structure_from_learned_potential": {"cell_A": [[0.0, 5.495, 0.0], [-12.689, 0.0, 0.0], [0.0, 0.0, 26.957]], "symbols": ["Mo", "S", "S", "Mo", "S", "S", "Mo", "S", "S", "Mo", "S", "S", "Mo", "S", "S", "Mo", "S", "S", "Mo", "S", "S", "Mo", "S", "S", "Ru", "Ru", "Ru", "Ru", "Ru", "Ru", "Ru", "Ru", "Ru", "Ru", "Ru", "Ru", "Ru", "Ru", "Ru", "Ru", "Ru", "Ru", "Ru", "Ru", "Ru", "Ru", "Ru", "Ru", "Ru", "Ru", "Ru", "Ru", "Ru", "Ru", "Ru", "Ru", "Ru", "Ru", "Ru", "Ru", "Ru", "Ru", "Ru", "Ru", "Ru", "Ru", "Ru", "Ru", "Ru", "Ru", "Ru", "Ru"], "positions_A": [[-16.379, 3.7, 18.394], [-16.394, 5.552, 19.925], [-16.408, 5.528, 16.806], [-17.998, 6.448, 18.366], [-17.981, 8.278, 19.93], [-17.918, 8.272, 16.788], [-13.22, 3.698, 18.393], [-13.204, 5.551, 19.924], [-13.19, 5.528, 16.807], [-14.8, 6.466, 18.363], [-14.799, 8.276, 19.957], [-14.798, 8.29, 16.812], [-10.061, 3.711, 18.347], [-10.038, 5.521, 19.932], [-9.991, 5.523, 16.754], [-11.601, 6.451, 18.365], [-11.618, 8.278, 19.931], [-11.679, 8.272, 16.785], [-6.849, 3.714, 18.347], [-6.871, 5.522, 19.933], [-6.917, 5.523, 16.752], [-8.454, 6.427, 18.375], [-8.454, 8.29, 19.899], [-8.454, 8.27, 16.81], [-8.457, 2.75, 14.542], [-4.285, 2.746, 14.592], [0.06, 2.746, 14.591], [-8.457, 0.005, 14.665], [-4.168, -0.002, 14.549], [-0.058, -0.001, 14.549], [-6.345, 4.146, 13.824], [-2.111, 4.079, 13.825], [-10.566, 4.145, 13.823], [-6.343, 1.353, 13.826], [-2.11, 1.418, 13.821], [-10.568, 1.354, 13.826], [-8.46, 4.121, 12.316], [-4.23, 4.121, 12.316], [0.0, 4.121, 12.316], [-8.46, 1.374, 12.316], [-4.23, 1.374, 12.316], [0.0, 1.374, 12.316], [-6.345, 0.0, 11.565], [-2.115, 0.0, 11.565], [-10.574, 0.0, 11.565], [-6.345, 2.747, 11.565], [-2.115, 2.747, 11.565], [-10.574, 2.747, 11.565], [-8.46, 0.0, 9.954], [-4.23, 0.0, 9.954], [0.0, 0.0, 9.954], [-8.46, 2.747, 9.954], [-4.23, 2.747, 9.954], [0.0, 2.747, 9.954], [-6.345, 1.374, 9.185], [-2.115, 1.374, 9.185], [-10.574, 1.374, 9.185], [-6.345, 4.121, 9.185], [-2.115, 4.121, 9.185], [-10.574, 4.121, 9.185], [-8.46, 1.374, 7.66], [-4.23, 1.374, 7.66], [0.0, 1.374, 7.66], [-8.46, 4.121, 7.66], [-4.23, 4.121, 7.66], [0.0, 4.121, 7.66], [-6.345, 2.747, 7.0], [-2.115, 2.747, 7.0], [-10.574, 2.747, 7.0], [-6.345, 0.0, 7.0], [-2.115, 0.0, 7.0], [-10.574, 0.0, 7.0]]}, "structure_after_dft": {"cell_A": [[0.0, 5.495, 0.0], [-12.689, 0.0, 0.0], [0.0, 0.0, 26.957]], "symbols": ["Mo", "S", "S", "Mo", "S", "S", "Mo", "S", "S", "Mo", "S", "S", "Mo", "S", "S", "Mo", "S", "S", "Mo", "S", "S", "Mo", "S", "S", "Ru", "Ru", "Ru", "Ru", "Ru", "Ru", "Ru", "Ru", "Ru", "Ru", "Ru", "Ru", "Ru", "Ru", "Ru", "Ru", "Ru", "Ru", "Ru", "Ru", "Ru", "Ru", "Ru", "Ru", "Ru", "Ru", "Ru", "Ru", "Ru", "Ru", "Ru", "Ru", "Ru", "Ru", "Ru", "Ru", "Ru", "Ru", "Ru", "Ru", "Ru", "Ru", "Ru", "Ru", "Ru", "Ru", "Ru", "Ru"], "positions_A": [[-16.363, 3.71, 18.396], [-16.4, 5.563, 19.912], [-16.412, 5.536, 16.794], [-17.999, 6.453, 18.352], [-17.982, 8.284, 19.903], [-17.897, 8.284, 16.783], [-13.243, 3.71, 18.396], [-13.206, 5.563, 19.912], [-13.194, 5.536, 16.794], [-14.803, 6.479, 18.357], [-14.803, 8.279, 19.957], [-14.803, 8.298, 16.804], [-10.05, 3.712, 18.332], [-10.04, 5.527, 19.907], [-9.984, 5.524, 16.741], [-11.607, 6.452, 18.352], [-11.623, 8.284, 19.903], [-11.708, 8.284, 16.783], [-6.866, 3.712, 18.332], [-6.877, 5.527, 19.907], [-6.932, 5.524, 16.741], [-8.458, 6.448, 18.373], [-8.458, 8.301, 19.892], [-8.458, 8.275, 16.782], [-8.459, 2.751, 14.534], [-4.414, 2.742, 14.595], [0.184, 2.742, 14.595], [-8.46, -0.002, 14.745], [-4.091, -0.002, 14.556], [-0.138, -0.002, 14.556], [-6.363, 4.19, 13.821], [-2.115, 4.036, 13.852], [-10.556, 4.189, 13.821], [-6.359, 1.319, 13.825], [-2.115, 1.47, 13.84], [-10.56, 1.319, 13.825], [-8.46, 4.121, 12.292], [-4.23, 4.121, 12.292], [0.0, 4.121, 12.292], [-8.46, 1.374, 12.292], [-4.23, 1.374, 12.292], [0.0, 1.374, 12.292], [-6.345, 0.0, 11.583], [-2.115, 0.0, 11.583], [-10.574, 0.0, 11.583], [-6.345, 2.747, 11.583], [-2.115, 2.747, 11.583], [-10.574, 2.747, 11.583], [-8.46, 0.0, 9.957], [-4.23, 0.0, 9.957], [0.0, 0.0, 9.957], [-8.46, 2.747, 9.957], [-4.23, 2.747, 9.957], [0.0, 2.747, 9.957], [-6.345, 1.374, 9.193], [-2.115, 1.374, 9.193], [-10.574, 1.374, 9.193], [-6.345, 4.121, 9.193], [-2.115, 4.121, 9.193], [-10.574, 4.121, 9.193], [-8.46, 1.374, 7.652], [-4.23, 1.374, 7.652], [0.0, 1.374, 7.652], [-8.46, 4.121, 7.652], [-4.23, 4.121, 7.652], [0.0, 4.121, 7.652], [-6.345, 2.747, 7.007], [-2.115, 2.747, 7.007], [-10.574, 2.747, 7.007], [-6.345, 0.0, 7.007], [-2.115, 0.0, 7.007], [-10.574, 0.0, 7.007]]}}, {"contact_thickness": "10 planes", "contact_strains": [0.0189, -0.0054], "area_A2": 69.72, "weight": 0.5, "values": {"electron_barrier_eV": 0.819, "hole_barrier_eV": 1.259, "work_function_of_slab_underside_eV": 4.862, "vacuum_level_change_on_adding_sheet_eV": 0.117, "rigid_work_of_separation_J_per_m2": 1.846, "spacing_between_outer_planes_A": 2.185}, "largest_force_eV_per_A": 0.024, "structure_from_learned_potential": {"cell_A": [[0.0, 5.495, 0.0], [-12.689, 0.0, 0.0], [0.0, 0.0, 29.293]], "symbols": ["Mo", "S", "S", "Mo", "S", "S", "Mo", "S", "S", "Mo", "S", "S", "Mo", "S", "S", "Mo", "S", "S", "Mo", "S", "S", "Mo", "S", "S", "Ru", "Ru", "Ru", "Ru", "Ru", "Ru", "Ru", "Ru", "Ru", "Ru", "Ru", "Ru", "Ru", "Ru", "Ru", "Ru", "Ru", "Ru", "Ru", "Ru", "Ru", "Ru", "Ru", "Ru", "Ru", "Ru", "Ru", "Ru", "Ru", "Ru", "Ru", "Ru", "Ru", "Ru", "Ru", "Ru", "Ru", "Ru", "Ru", "Ru", "Ru", "Ru", "Ru", "Ru", "Ru", "Ru", "Ru", "Ru", "Ru", "Ru", "Ru", "Ru", "Ru", "Ru", "Ru", "Ru", "Ru", "Ru", "Ru", "Ru"], "positions_A": [[-16.381, 3.7, 20.729], [-16.397, 5.552, 22.26], [-16.41, 5.528, 19.141], [-18.0, 6.448, 20.7], [-17.984, 8.277, 22.265], [-17.92, 8.273, 19.123], [-13.222, 3.699, 20.728], [-13.206, 5.552, 22.259], [-13.193, 5.528, 19.142], [-14.802, 6.466, 20.699], [-14.801, 8.277, 22.293], [-14.8, 8.29, 19.149], [-10.063, 3.71, 20.681], [-10.041, 5.521, 22.266], [-9.994, 5.523, 19.09], [-11.604, 6.452, 20.7], [-11.619, 8.278, 22.266], [-11.682, 8.273, 19.12], [-6.852, 3.713, 20.682], [-6.874, 5.521, 22.267], [-6.919, 5.523, 19.088], [-8.457, 6.428, 20.71], [-8.457, 8.29, 22.233], [-8.456, 8.27, 19.144], [-8.457, 2.75, 16.875], [-4.284, 2.746, 16.925], [0.058, 2.746, 16.924], [-8.456, 0.004, 16.997], [-4.169, -0.002, 16.883], [-0.056, -0.001, 16.883], [-6.345, 4.145, 16.156], [-2.111, 4.08, 16.157], [-10.566, 4.145, 16.155], [-6.343, 1.354, 16.157], [-2.111, 1.418, 16.153], [-10.568, 1.354, 16.158], [-8.46, 4.121, 14.65], [-4.23, 4.121, 14.65], [0.0, 4.121, 14.65], [-8.46, 1.374, 14.65], [-4.23, 1.374, 14.65], [0.0, 1.374, 14.65], [-6.345, 0.0, 13.891], [-2.115, 0.0, 13.891], [-10.574, 0.0, 13.891], [-6.345, 2.747, 13.891], [-2.115, 2.747, 13.891], [-10.574, 2.747, 13.891], [-8.46, 0.0, 12.302], [-4.23, 0.0, 12.302], [0.0, 0.0, 12.302], [-8.46, 2.747, 12.302], [-4.23, 2.747, 12.302], [0.0, 2.747, 12.302], [-6.345, 1.374, 11.544], [-2.115, 1.374, 11.544], [-10.574, 1.374, 11.544], [-6.345, 4.121, 11.544], [-2.115, 4.121, 11.544], [-10.574, 4.121, 11.544], [-8.46, 1.374, 9.957], [-4.23, 1.374, 9.957], [0.0, 1.374, 9.957], [-8.46, 4.121, 9.957], [-4.23, 4.121, 9.957], [0.0, 4.121, 9.957], [-6.345, 2.747, 9.187], [-2.115, 2.747, 9.187], [-10.574, 2.747, 9.187], [-6.345, 0.0, 9.187], [-2.115, 0.0, 9.187], [-10.574, 0.0, 9.187], [-8.46, 2.747, 7.658], [-4.23, 2.747, 7.658], [0.0, 2.747, 7.658], [-8.46, 0.0, 7.658], [-4.23, 0.0, 7.658], [0.0, 0.0, 7.658], [-6.345, 4.121, 7.0], [-2.115, 4.121, 7.0], [-10.574, 4.121, 7.0], [-6.345, 1.374, 7.0], [-2.115, 1.374, 7.0], [-10.574, 1.374, 7.0]]}, "structure_after_dft": {"cell_A": [[0.0, 5.495, 0.0], [-12.689, 0.0, 0.0], [0.0, 0.0, 29.293]], "symbols": ["Mo", "S", "S", "Mo", "S", "S", "Mo", "S", "S", "Mo", "S", "S", "Mo", "S", "S", "Mo", "S", "S", "Mo", "S", "S", "Mo", "S", "S", "Ru", "Ru", "Ru", "Ru", "Ru", "Ru", "Ru", "Ru", "Ru", "Ru", "Ru", "Ru", "Ru", "Ru", "Ru", "Ru", "Ru", "Ru", "Ru", "Ru", "Ru", "Ru", "Ru", "Ru", "Ru", "Ru", "Ru", "Ru", "Ru", "Ru", "Ru", "Ru", "Ru", "Ru", "Ru", "Ru", "Ru", "Ru", "Ru", "Ru", "Ru", "Ru", "Ru", "Ru", "Ru", "Ru", "Ru", "Ru", "Ru", "Ru", "Ru", "Ru", "Ru", "Ru", "Ru", "Ru", "Ru", "Ru", "Ru", "Ru"], "positions_A": [[-16.365, 3.695, 20.73], [-16.401, 5.546, 22.249], [-16.41, 5.521, 19.132], [-18.001, 6.438, 20.69], [-17.981, 8.269, 22.241], [-17.906, 8.27, 19.121], [-13.241, 3.695, 20.73], [-13.205, 5.546, 22.249], [-13.196, 5.521, 19.132], [-14.803, 6.461, 20.697], [-14.803, 8.265, 22.292], [-14.803, 8.275, 19.137], [-10.049, 3.699, 20.675], [-10.04, 5.514, 22.248], [-9.986, 5.511, 19.082], [-11.605, 6.438, 20.69], [-11.625, 8.269, 22.242], [-11.7, 8.27, 19.121], [-6.868, 3.699, 20.675], [-6.877, 5.514, 22.248], [-6.932, 5.511, 19.082], [-8.458, 6.436, 20.713], [-8.458, 8.287, 22.235], [-8.458, 8.261, 19.124], [-8.459, 2.749, 16.875], [-4.367, 2.743, 16.935], [0.137, 2.743, 16.935], [-8.46, -0.002, 17.054], [-4.118, -0.003, 16.895], [-0.111, -0.003, 16.895], [-6.357, 4.177, 16.146], [-2.115, 4.047, 16.164], [-10.562, 4.177, 16.146], [-6.352, 1.328, 16.147], [-2.115, 1.458, 16.158], [-10.566, 1.328, 16.147], [-8.46, 4.121, 14.631], [-4.23, 4.121, 14.631], [0.0, 4.121, 14.631], [-8.46, 1.374, 14.631], [-4.23, 1.374, 14.631], [0.0, 1.374, 14.631], [-6.345, 0.0, 13.896], [-2.115, 0.0, 13.896], [-10.574, 0.0, 13.896], [-6.345, 2.747, 13.896], [-2.115, 2.747, 13.896], [-10.574, 2.747, 13.896], [-8.46, 0.0, 12.309], [-4.23, 0.0, 12.309], [0.0, 0.0, 12.309], [-8.46, 2.747, 12.309], [-4.23, 2.747, 12.309], [0.0, 2.747, 12.309], [-6.345, 1.374, 11.54], [-2.115, 1.374, 11.54], [-10.574, 1.374, 11.54], [-6.345, 4.121, 11.54], [-2.115, 4.121, 11.54], [-10.574, 4.121, 11.54], [-8.46, 1.374, 9.962], [-4.23, 1.374, 9.962], [0.0, 1.374, 9.962], [-8.46, 4.121, 9.962], [-4.23, 4.121, 9.962], [0.0, 4.121, 9.962], [-6.345, 2.747, 9.205], [-2.115, 2.747, 9.205], [-10.574, 2.747, 9.205], [-6.345, 0.0, 9.205], [-2.115, 0.0, 9.205], [-10.574, 0.0, 9.205], [-8.46, 2.747, 7.667], [-4.23, 2.747, 7.667], [0.0, 2.747, 7.667], [-8.46, 0.0, 7.667], [-4.23, 0.0, 7.667], [0.0, 0.0, 7.667], [-6.345, 4.121, 6.988], [-2.115, 4.121, 6.988], [-10.574, 4.121, 6.988], [-6.345, 1.374, 6.988], [-2.115, 1.374, 6.988], [-10.574, 1.374, 6.988]]}}], "notes_on_the_results": {"notes": ["the sheet is chemically bound, by over 1 J/m², so mixed states may lie in its gap, and the barriers only say where the free sheet's edges would lie"]}, "run_times": ["starting structure from the learned potential PET-MAD, 2 runs (72 to 84 atoms): 51 to 55 s each on 16 vCPUs (AMD EPYC).", "r²SCAN+rVV10 relaxation in our DFT code, 2 runs (72 to 84 atoms): 828 to 915 s each on 16 vCPUs (AMD EPYC, Intel Xeon).", "r²SCAN+rVV10 single point in our DFT code, 2 runs (72 to 84 atoms): 151 to 192 s each on 60 vCPUs (AMD EPYC).", "r²SCAN+rVV10 single points on the whole and its two parts in our DFT code, 2 runs (72 to 84 atoms): 423 to 464 s each on 16 vCPUs (Intel Xeon)."]}